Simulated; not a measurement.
{"formula": "CoIn3", "space_group": "P4_2/mnm", "property": "surface energy and work function", "of": {"face": "(1 0 0)", "terminations": ["2 In, with CoIn2 at 1.05 Å beneath it as cut", "CoIn2, with CoIn2 at 1.31 Å beneath it as cut"]}, "method": {"name": "r²SCAN on a slab", "program": "dft", "known_error": "In our r²SCAN tests, work functions were 0.2 eV too low on average and up to 0.7 (37 faces of 16 crystals), and five elements' mean surface energies within 21% of measurement; compounds' are untested."}, "notes": ["The slab has no spin, so any moment that Co would take up at the face is left out.", "The surface stress is rough: in our test on one face of a metal, it went from 0.8 to 1.9 N/m with the mesh and the thickness.", "The cut breaks 20.8 In–In (2.97 to 3.16 Å), 12.5 Co–In (2.58 to 2.70 Å) and 2.1 Co–Co (2.94 Å) bonds per nm², for the two new faces together.", "The slab's two sides differ, so its energy and stress are their means, and any pair of numbers is in the order of the terminations.", "The slab is bare and stoichiometric. A learned potential (PET-OMat) chose its cut and starting positions, from which r²SCAN relaxed it, with its middle held. A reconstruction may have been missed, and no other thickness was tried."], "caution": "The crystal's structure or ground state is in some doubt; see the notes after the results.", "structure": {"cell": {"a": 6.809, "c": 7.073}, "sites": [["Co", "4f", 0.1528, 0.1528, 0], ["In", "4c", 0, 0.5, 0], ["In", "8j", 0.3459, 0.3459, 0.258]], "relaxed_in": "r²SCAN", "starting_structure": "a measured one from the Crystallography Open Database", "slab": {"atoms": 32, "thickness_A": 13.6, "surface_cell": {"a": 6.81, "b": 7.07, "gamma": 90.0}}}, "values": {"mean_surface_energy_J_per_m2": 0.94, "work_function_eV": [4.35, 3.98], "mean_tensile_surface_stress_averaged_over_directions_N_per_m": 1.9, "outer_atoms_move_out_from_slab_middle_A": [{"In": {"least": 0.33, "greatest": 0.43}}, {"In": -0.02, "Co": -0.15}]}, "ground_state": {"method": "r²SCAN", "program": "dft", "energy_above_hull_meV_per_atom": 0, "magnetic_order": "none"}, "notes_on_the_results": {"notes": ["Another cut of this face gives 0.93 J/m².", "The remaining notes are on the crystal's structure and ground state.", "Learned potentials relaxed some other structures of this formula and put them higher, and DFT didn't calculate them, so one may still be lower."]}, "run_times": {"this_property": ["The learned potential PET-OMat, first guess at the structure, which DFT may not use (16 atoms): 5 s on 4 vCPUs (AMD EPYC).", "The learned potential PET-OMat, screening and relaxations of candidate slabs, 3 runs (at most 112 atoms): from 69 s (1 face) to 3.8 min (13 faces) on 16 vCPUs, summing to 6.4 min.", "r²SCAN relaxation in a fixed cell, 5 runs (cell with vacuum): from 5.2 min (32 atoms, 36 k-points, 4 steps) to 26 min (64 atoms, 18 k-points, 7 steps) on 16 vCPUs (AMD EPYC), summing to 68 min.", "r²SCAN single point, 9 runs: from 14 s (16 atoms, 640 k-points) to 5.8 min (64 atoms, 32 k-points, cell with vacuum) on 16 vCPUs, summing to 21 min.", "Together these used 25 vCPU-hours.", "These runs were for 5 cuts of its faces together."]}}